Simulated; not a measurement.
{"formula": "K4NaPa3Se8", "space_group": "R-3m", "property": "Bader charges", "method": {"name": "r²SCAN+rVV10, with Bader's analysis of the density", "program": "our DFT code", "known_error": "In our tests on over 100 crystals, our DFT code's and VASP's mean charges of an element differed by 0.01 e in the median, and by about 0.3 e at most, in perchlorates, where our DFT code's match a calculation with all the electrons."}, "notes": ["A Bader charge is not an oxidation state: in a salt it's usually smaller, and in an alloy it also counts how the atoms share the space.", "Our own script averages the atoms' charges, and gives any maximum of the density on a bond between two like atoms of a non-metal or metalloid to those atoms.", "Electrons between the atoms, as in an electride, count as an atom's unless the density has a maximum there.", "The values leave out spin–orbit coupling.", "The remaining notes are on the crystal's structure and ground state.", "Few compounds of Pa have been made, so a missing competing phase is likelier than usual.", "A partly filled 5f shell has several states in r²SCAN, and a calculation can end in one that is up to 0.1 eV per atom above the lowest, with another gap and another ranking of the magnetic orders.", "r²SCAN puts the filled 5f levels of protactinium too high and the empty ones too low, which can close a gap, and then makes its magnetic order unreliable.", "r²SCAN+rVV10 can give a metal moments that are too large, or that the real one lacks, and can choose the wrong order."], "caution": "The crystal's structure or ground state is in some doubt; see the notes after the results.", "structure": {"cell": {"a": 8.469, "c": 22.789}, "sites": [["K", "3a", 0, 0, 0], ["K", "9e", 0.5, 0, 0], ["Na", "3b", 0, 0, 0.5], ["Pa", "9d", 0.5, 0, 0.5], ["Se", "6c", 0, 0, 0.2377], ["Se", "18h", 0.1605, 0.8395, 0.0966]], "relaxed_in": "r²SCAN+rVV10", "starting_structure": "a calculated one from the Alexandria database"}, "values": {"mean_charges_e": {"K": 0.8, "Na": 0.85, "Pa": 2.04, "Se": -1.27}, "mean_basin_volumes_Å3": {"K": 21.4, "Na": 9.4, "Pa": 22.0, "Se": 38.8}}, "ground_state": {"method": "r²SCAN+rVV10", "program": "our DFT code", "energy_above_hull_meV_per_atom": 25, "magnetic_order": "ferromagnetic", "kind_of_order_is_decided_in_this_method": false}, "notes_on_the_results": {"notes": ["The remaining notes are on the crystal's structure and ground state.", "The ground state's moments on protactinium are the spins alone, without the orbital moments that spin–orbit coupling brings. The real moments on protactinium, and their order, may be quite different, or they may vanish.", "The magnetic order is undecided, since the lowest states are too close to rank with confidence."]}, "run_times": {"this_property": ["Our DFT code, r²SCAN+rVV10 single point with Bader charges (16 atoms, 8×8×8 k-mesh, spin-polarised): 6.0 min on 16 vCPUs (Intel Xeon)."]}}